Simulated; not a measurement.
{"formula": "CaMg8Al4", "space_group": "I4/mmm", "property": "Bader charges", "method": {"name": "r²SCAN, with Bader's analysis of the density", "program": "our DFT code", "known_error": "In our tests on over 100 crystals, our DFT code's and VASP's mean charges of an element differed by 0.01 e in the median, and by about 0.3 e at most, in perchlorates, where our DFT code's match a calculation with all the electrons."}, "notes": ["A Bader charge is not an oxidation state: in a salt it's usually smaller, and in an alloy it also counts how the atoms share the space.", "Our own script averages the atoms' charges, and gives any maximum of the density on a bond between two like atoms of a non-metal or metalloid to those atoms.", "Electrons between the atoms, as in an electride, count as an atom's unless the density has a maximum there."], "values": {"mean_charges_e": {"Ca": 1.31, "Mg": 1.19, "Al": -2.53}, "mean_basin_volumes_Å3": {"Ca": 16.8, "Mg": 10.4, "Al": 43.1}, "electrons_outside_the_atoms_per_formula_unit": 0.72}, "structure": {"cell": {"a": 9.952, "c": 5.643}, "sites": [["Ca", "2a", 0, 0, 0], ["Mg", "8i", 0.3512, 0, 0], ["Mg", "8j", 0.2844, 0.5, 0], ["Al", "8f", 0.25, 0.25, 0.25]], "relaxed_in": "r²SCAN", "starting_structure": "a calculated one from the Alexandria database"}, "ground_state": {"method": "r²SCAN", "program": "our DFT code", "energy_above_hull_meV_per_atom": 22, "magnetic_order": "none"}, "notes_on_the_results": {"notes": ["The density has maxima away from the nuclei, whose 0.72 electrons per formula unit belong to no atom.", "The basins leave out 3% of the cell, where the density is under 0.001 electrons per bohr³ or belongs to no atom."]}, "run_times": {"this_property": ["Our DFT code, r²SCAN single point with Bader charges (13 atoms, 320 k-points): 21 s on 4 vCPUs (AMD EPYC)."]}}